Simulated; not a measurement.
{"formula": "Y2CrZnAs2O2", "space_group": "P-4m2", "property": "magnetocrystalline anisotropy and orbital moments", "method": {"name": "r²SCAN with spin–orbit coupling, in the projected form, by second variation, summed by tetrahedra", "program": "dft", "known_error": "On 20 ferromagnetic metals in our tests, given their measured structures and orders, it had the measured easy direction for 16 and the anisotropy constant within a factor of two for 10, but another order can reverse its sign. r²SCAN has no unique form for spins that can tilt. On 60 random magnets with small cells, in the DFT code but with smearing, older PAW data and coarser k-meshes, the spin–orbit part in its multicollinear form, which we trust less, differed from the projected form's by a median of 21%, and had the other sign for 6. In the projected form, second variation came within 10% of self-consistent runs for 56 of the 58 of those that had both."}, "notes": ["These values belong to the calculated collinear order, which may well not be the real one, and another order would have others.", "The anisotropy is for 0 K, and includes the dipolar energy. We haven't tested the orbital moments against measurements.", "The remaining notes are on the crystal's structure and ground state.", "r²SCAN can give a metal moments that are too large, or that the real one lacks, and can choose the wrong order."], "caution": "The crystal's structure or ground state is in some doubt; see the notes after the results.", "values": {"anisotropy_constant_MJ_per_m3": -0.28, "anisotropy_energy_meV_per_magnetic_atom": -0.24, "easy_plane_at_right_angles_to": "c", "direction_is_clear_of_the_k_point_error": true, "field_that_turns_it_out_of_the_plane_T": 2.0, "spin_magnetisation_T": 0.34, "orbital_moments_μB": {"spins along c": {"Cr": 0.0, "As": 0.003}, "spins along a": {"Cr": -0.002, "As": 0.004}}}, "structure": {"cell": {"a": 3.936, "c": 8.897}, "sites": [["Y", "2g", 0, 0.5, 0.3785], ["Cr", "1a", 0, 0, 0], ["Zn", "1b", 0.5, 0.5, 0], ["As", "2g", 0, 0.5, 0.8193], ["O", "1c", 0.5, 0.5, 0.5], ["O", "1d", 0, 0, 0.5]], "relaxed_in": "r²SCAN", "starting_structure": "a calculated one from the Open Quantum Materials Database"}, "ground_state": {"method": "r²SCAN", "program": "dft", "energy_above_hull_meV_per_atom": 43, "magnetic_order": "ferromagnetic", "kind_of_order_is_decided_in_this_method": false}, "notes_on_the_results": {"notes": ["Spin–orbit coupling is added to the collinear state by second variation. In r²SCAN the spin moments within atomic spheres are Cr 3.37, As −0.04 μB.", "The spins lie in the plane at right angles to c. Along c they cost 0.237 meV per magnetic atom more, so K = −0.275 MJ/m³, to within about 0.008 from the k-points and how they are summed.", "In meV per magnetic atom, the energy along a less that along c is made of −0.181 from spin–orbit coupling in second variation with smearing, −0.001 from removing the smearing and −0.055 from the dipolar fields between the atoms (without a sample's shape). Half the change in each element's spin–orbit energy is Y −0.004, Cr −0.038, Zn −0.017, As −0.112, O −0.002. That splits what two elements cause together equally between them, and would add up to the first part if second order were exact.", "Orbital moments are means over a site's atoms, projected on orthogonalised (Löwdin) atomic orbitals, in second variation, and positive where parallel to the atom's spin.", "As a magnet it has no easy axis, and so no magnetic hardness.", "The dipolar part is summed over the spin density of the run without spin–orbit coupling. It leaves out each atom's field on itself, taking an atom to be all the points that lie nearest to it. With touching spheres as the atoms, it would be −0.053 meV per magnetic atom, in place of −0.055.", "In its projected form, r²SCAN sees the spin density only along the direction that is being tested, so a tilt of the spins away from that direction has no exchange field.", "The finest k-mesh has 3,456 points. The directions' energies are summed on it by tetrahedra, which have no smearing but converge more slowly with the k-mesh. The density, the spin and orbital moments and the elements' shares have a Gaussian smearing of 0.1 eV. The PAW data and the cutoff, of 594 eV, are the defaults of the DFT code.", "The remaining notes are on the crystal's structure and ground state.", "The magnetic order is undecided, since the lowest states are too close to rank with confidence."]}, "run_times": {"this_property": ["r²SCAN single point (8 atoms, 432 k-points, spin-polarised): 33 s on 4 vCPUs (Intel Xeon).", "NumPy and SciPy, dipolar sum over the spin density: 5 s on 4 vCPUs (Intel Xeon).", "r²SCAN single point with force-theorem magnetic anisotropy, continued from the converged state (8 atoms, 432 k-points, 3,456-point k-mesh for the non-self-consistent bands, spin-polarised): 4.6 min on 4 vCPUs (Intel Xeon).", "Together these used 21 vCPU-minutes."]}}